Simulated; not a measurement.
{"formula": "TiTa3W4", "space_group": "Immm", "property": "Bader charges", "method": {"name": "r²SCAN, with Bader's analysis of the density", "program": "our DFT code", "known_error": "In our tests on over 100 crystals, our DFT code's and VASP's mean charges of an element differed by 0.01 e in the median, and by about 0.3 e at most, in perchlorates, where our DFT code's match a calculation with all the electrons."}, "notes": ["Sites are numbered by element in the order of the structure's list, and are given only where an element's atoms differ by 0.05 e or more.", "A Bader charge is not an oxidation state: in a salt it's usually smaller, and in an alloy it also counts how the atoms share the space.", "Our own script averages the atoms' charges, and gives any maximum of the density on a bond between two like atoms of a non-metal or metalloid to those atoms.", "Electrons between the atoms, as in an electride, count as an atom's unless the density has a maximum there.", "The values leave out spin–orbit coupling."], "structure": {"cell": {"a": 4.525, "b": 4.541, "c": 12.948}, "sites": [["Ti", "2a", 0, 0, 0], ["Ta", "2c", 0.5, 0.5, 0], ["Ta", "4j", 0.5, 0, 0.3723], ["W", "4i", 0, 0, 0.2488], ["W", "4j", 0.5, 0, 0.1294]], "relaxed_in": "r²SCAN", "starting_structure": "a calculated one from the Alexandria database"}, "values": {"mean_charges_e": {"Ti": 1.18, "Ta": 0.28, "W": -0.5}, "charges_of_unlike_sites_e": {"Ta1": 0.13, "Ta2": 0.35, "W1": -0.4, "W2": -0.61}, "mean_basin_volumes_Å3": {"Ti": 10.3, "Ta": 16.4, "W": 18.4}}, "ground_state": {"method": "r²SCAN", "program": "our DFT code", "energy_above_hull_meV_per_atom": 66, "magnetic_order": "none"}, "run_times": {"this_property": ["Our DFT code, r²SCAN single point with Bader charges (8 atoms, 768 k-points): 76 s on 4 vCPUs (Intel Xeon)."]}}